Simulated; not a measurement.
{"property": "adsorption energy", "adsorbate": "CO2", "adsorbate_name": "carbon dioxide", "adsorbate_formula": "CO2", "surface": "bare NiAl(110)", "series": ["Adsorption of oxidants on bare NiAl(110), changing the oxidant", "Adsorption of CO2 on bare silicides and aluminides, changing the compound"], "definition": "The energy of the slab with one adsorbate, less those of the relaxed clean slab and the free adsorbate, so that a negative one means binding. It has no zero-point, thermal or spin–orbit term.", "method": "Plane-wave PAW DFT, with a dipole correction and Gaussian smearing of 0.2 eV, extrapolated to none. r²SCAN+rVV10 relaxed the slabs at a cutoff of 570 eV with a shifted 2×2 mesh, and their energies are single points with a Γ-centred 3×3 mesh. rev-vdW-DF2 and vdW-DF2 each relaxed the lowest structure and its references again, with no search of its own (so a looser form may be lower in it) and with the slab scaled to its own lattice, at 510 eV (570 for vdW-DF2). The free adsorbate is in a box, at Γ with 0.01 eV of smearing. The DFT code's cutoffs are the middle of a smooth edge, and its single points have its search for lower electronic states. The slab's runs have no spin.", "slab": "The slab was cut from the bulk crystal, with 4 atomic layers. The lowest 2 are held at the bulk's places. Its cell has 32 Ni and 32 Al, and one adsorbate on one side, which is 1.08 per nm².", "search": "The learned potential PET-MAD with D3 and another learned potential proposed poses from 208 starts and 24 further moves. DFT took a few steps in 12 trials, and went on to relax 3. The search was for the whole molecule, and didn't look for its reactions, whose products may lie much lower. Starts were put in contact, so a barrier may lie between the gas and a structure here.", "known_errors": "Against 16 measured energies of NH₃ and small organic molecules on Cu, Ag, Au and Pt, r²SCAN+rVV10 failed our check. It missed them by 0.22 eV on average (31% of their mean), always binding too strongly, and changes between like cases by 0.22 eV (42%). The other methods' errors in the energies were 11% in rev-vdW-DF2, 34% in vdW-DF2 and 55% in RPBE (4 cases). Against the RPA on its own structures, on Cu, Ru, Mo and TiN, r²SCAN+rVV10 bound molecules more strongly by 0.42 eV on average (44%, in 38 cases), and atoms and radicals by 0.45 eV (12%, in 17). rev-vdW-DF2 did so by 21% and 13%. In 70 random cases, two searches that were at least as thorough as this one differed by over 0.05 eV in five (by up to 1.2 eV, or about 50%), and in a sixth only one of them found a minimum with the molecule whole. So a lower structure is missed in a few per cent or more. In 25 cases, 1.3 to 2 times the area moved the energy by 0.02 eV on average (1%), and 0.19 at most. On ten metallic faces two more held layers moved CO's and O's energies by 0.06 eV on average (2%), and by 0.13 at most.", "adsorption_energy_eV": {"r²SCAN+rVV10": -0.82, "rev-vdW-DF2": -0.7, "vdW-DF2": -0.3}, "agreement": "The 3 functionals agree on the sign. They span 0.52 eV, or 63% of r²SCAN+rVV10's value.", "lower_product_from_another_start": {"about": "So in r²SCAN+rVV10 the whole adsorbate is at best metastable. The barrier to this wasn't calculated and may be high, and other products may lie lower.", "binding": "It is split into O (bonded to the surface's Al and Ni) and CO (bonded to the surface's Ni). Within the adsorbate 1 C–O bond opened.", "energy_from_the_same_zero_eV": {"r²SCAN+rVV10": -1.54, "rev-vdW-DF2": -1.34, "vdW-DF2": -1.35}}, "log10_of_the_desorption_rate_per_s": {"about": "Only an estimate, which takes the binding energy for the barrier. Its prefactor of 1e16 per second is assumed, and could be off by two or three powers of ten. Each 0.1 eV of error in the energy is about another, and r²SCAN+rVV10 mostly binds too strongly, so the true rate is probably higher, and may lie outside the range. A reaction may come first.", "150 °C": {"r²SCAN+rVV10": 6, "range_over_the_functionals": [6, 12]}, "300 °C": {"r²SCAN+rVV10": 9, "range_over_the_functionals": [9, 13]}}, "in_r²SCAN+rVV10": {"geometry": {"about": "A bond here is a distance within 0.4 Å of the sum of two covalent radii, or 0.3 Å with H.", "binding": "Its C is bonded to 1 Ni of the surface; 2 of its O are each bonded to 1 Al of the surface.", "bonds_to_the_surface": {"adsorbate C (which had bonds to 2 O) to surface Ni": {"ang": [1.89], "bond_index_ICOBI": [0.46]}, "adsorbate O (which had bonds to 1 C) to surface Al": {"ang": [1.87, 1.87], "bond_index_ICOBI": [0.42, 0.42]}}, "height_of_its_lowest_C_over_the_outermost_Al_and_Ni_ang": 1.37, "its_most_changed_bonds_free_and_adsorbed_ang": {"C–O": [[1.16, 1.298], [1.16, 1.297]]}, "angles_free_and_adsorbed_deg": {"at its bonded C": [[180.0], [119.4]]}, "largest_move_in_the_slab_but_for_H_ang": {"Ni": 0.2}, "shortest_distance_to_its_periodic_images_ang": 8.17}, "parts_of_the_energy_eV": {"straining_the_slab": 0.38, "straining_the_adsorbate": 3.73, "joining_the_two_in_those_shapes": -4.93}, "rVV10's_term_within_the_whole_eV": -0.22, "bader_charges_e": {"net_on_the_adsorbate's_atoms": -1.5, "at_its_closest_bonds_before_and_after": {"adsorbate C (which had bonds to 2 O)": [2.34, 1.21], "surface Ni": [-1.81, -1.44], "adsorbate O (which had bonds to 1 C)": [-1.17, -1.35], "surface Al": [1.51, 1.92]}}, "dipole_of_the_free_adsorbate_debye": 0.0, "work_function_clean_and_covered_eV": [4.87, 5.2], "d_band_centre_of_the_clean_site_from_the_fermi_level_eV": {"Ni": -1.65}, "vibrations": {"about": "Harmonic and unscaled. The slab is fixed but for atoms bonded to the adsorbate (unless 6.5 or more times as heavy as their partner), so some modes are partly the slab's. The zero-point change is with all of it fixed. The adsorbed list has only modes with over 12% of their kinetic energy on the adsorbate. Modes against the surface are rough, and those under 100 cm⁻¹ aren't listed.", "free_per_cm": [2416, 1361, 668, 668], "adsorbed_per_cm": [1330, 1178, 797, 501, 492, 449, 322, 291, 221, 164, 157, 143, 128, 114, 104], "change_of_zero_point_energy_on_adsorption_eV": -0.01}, "other_relaxed_structures": [{"binding": "No atom of it is within bonding distance of the surface, and it has no ordinary hydrogen bond.", "energy_from_the_same_zero_eV": -0.21}], "structure": {"about": "In Å, from the slab's nearest atom, with z along the outward normal.", "cell_ang": [[11.43, 0.0, 0.0], [-5.715, 8.082, 0.0], [0.0, 0.0, 23.0]], "adsorbate": ["O 0.11 0.98 1.59", "C -0.34 2.10 1.12", "O 0.12 3.22 1.59"], "nearest_atoms_of_the_slab": ["Al 0.00 0.00 0.00", "Al 0.00 4.20 0.00", "Ni -1.52 2.10 -0.36", "Ni 1.62 2.11 -0.43", "Al 0.01 2.10 -2.23", "Al 2.92 4.15 -0.18", "Al 2.92 0.06 -0.18", "Al -2.89 0.07 -0.19", "Al -2.89 4.14 -0.19", "Ni 1.44 6.14 -0.38", "Ni 1.44 -1.93 -0.38", "Ni -1.43 -1.93 -0.39", "Ni -1.43 6.13 -0.39"]}}, "as_the_other_functionals_relaxed_it": {"rev-vdW-DF2": {"lattice_longer_by_percent": 0.8, "bond_from_its_C_to_Ni_ang": 1.91}, "vdW-DF2": {"lattice_longer_by_percent": 2.8, "bond_from_its_C_to_Ni_ang": 1.93}}, "orbital_levels_from_the_vacuum_eV": {"about": "An empty level within 1.2 eV of the vacuum is left out.", "r²SCAN+rVV10": {"free_adsorbate": {"highest_filled": -9.39}}}, "runs_below": "They are those on the slab with its adsorbate, and any that ran out of memory. The references' had like inputs, and are left out with their warnings. The first steps were stopped after six on purpose, which the DFT code can call a failure.", "run_times": ["relaxations with a learned potential, and not DFT (67 atoms): 20 s on one shared H100.", "search for poses with the learned potential PET-MAD-S 1.6.0 and D3 (67 atoms): 494 s on 16 vCPUs (AMD EPYC).", "r²SCAN+rVV10 first steps from several poses in the DFT code, 4 runs (67 atoms): 187 to 993 s each on 8 vCPUs (AMD EPYC, Intel Xeon).", "r²SCAN+rVV10 relaxation, 3 runs (67 atoms): 62 to 166 s each on 8 vCPUs (AMD EPYC, Intel Xeon).", "r²SCAN+rVV10 forces at displaced structures, for vibrations, in the DFT code (67 atoms): 984 s on 8 vCPUs (AMD EPYC).", "r²SCAN+rVV10 single point, 3 runs (67 atoms): 298 to 494 s each on 8 vCPUs (AMD EPYC, Intel Xeon).", "rev-vdW-DF2 relaxation, 2 runs (67 atoms): 61 to 80 s each on 8 vCPUs (AMD EPYC).", "rev-vdW-DF2 single point, 2 runs (67 atoms): 76 to 156 s each on 8 vCPUs (Intel Xeon).", "vdW-DF2 relaxation, 2 runs (67 atoms): 87 to 98 s each on 8 vCPUs (AMD EPYC).", "vdW-DF2 single point, 2 runs (67 atoms): 128 to 155 s each on 8 vCPUs (AMD EPYC, Intel Xeon)."]}